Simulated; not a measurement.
{"formula": "Sr2BiPtO6", "space_group": "C2/m", "property": "magnetic ordering temperature, exchange couplings and magnons", "method": {"name": "r²SCAN fit to collinear orders' energies, with a classical Monte Carlo", "program": "The DFT code and UppASD 6.0.2", "known_error": "On insulators in our tests, it came within a quarter of the measured ordering temperature for 8 of 17, and was mostly too high."}, "notes": ["The couplings are from the energies of collinear orders, with the relaxed crystal held. 18 runs were made, in cells of up to 40 atoms. The k-meshes have 36 to 75 points.", "The Curie–Weiss temperature is much rougher than an ordering temperature, and can have the wrong sign where couplings compete.", "A coupling's neighbours are the number of such pairs that an atom of its first site has, on average.", "With the same couplings, quantum spins S would have mean-field and Curie–Weiss temperatures (S + 1)/S times as large as these classical ones.", "The values leave out spin–orbit coupling.", "The remaining notes are on the crystal's structure and ground state.", "With spin–orbit coupling a gap in r²SCAN is usually too narrow, so it needn't be nearer the real one than the gap without.", "The magnetic orders were compared without spin–orbit coupling, which is strong on Pt, and can change which is lowest.", "r²SCAN can choose the wrong magnetic order, or give one to a crystal that really has none."], "caution": "Some of these results are doubtful; see the notes after them.", "values": {"neel_temperature_K": null, "mean_field_temperature_K": 95, "curie_weiss_temperature_K": -97, "model_keeps_the_order": true, "magnon_bandwidth_meV": 50, "fastest_magnon_speed_km_per_s": 41, "mean_spins_with_what_they_induce_μB": {"Pt": 1.0}, "chief_couplings": [{"pair": "Pt–Pt", "distance_Å": 5.0, "neighbours": 2, "spins": "opposed", "J_meV": -0.17}, {"pair": "Pt–Pt", "distance_Å": 5.57, "neighbours": 2, "spins": "opposed", "J_meV": -12.1}, {"pair": "Pt–Pt", "distance_Å": 6.77, "neighbours": 4, "spins": "half opposed", "J_meV": -0.15}]}, "structure": {"cell": {"a": 11.407, "b": 5.572, "c": 5.001, "beta": 109.95}, "sites": [["Sr", "4i", 0.2662, 0, 0.7908], ["Bi", "2a", 0, 0, 0], ["Pt", "2d", 0, 0.5, 0.5], ["O", "4i", 0.1816, 0, 0.2711], ["O", "8j", 0.0794, 0.2601, 0.7868]], "relaxed_in": "r²SCAN", "starting_structure": "a calculated one from the Alexandria database"}, "ground_state": {"method": "r²SCAN", "program": "dft", "energy_above_hull_meV_per_atom": 61, "magnetic_order": "antiferromagnetic"}, "notes_on_the_results": {"notes": ["They are fitted to E = −Σ J e·e over pairs of unit vectors, so a positive J favours parallel spins. There are 6 couplings, out to 9.2 Å, which take in those of longer bonds. Of the couplings, 3 are too small to tell from none, and taken as none. The fit misses the energies by 0.15 meV per spin, where those energies span 25 meV per spin.", "All of one atom's couplings add up to: Pt +24.5 meV. In such a sum each counts as positive where it favours this order. In the model, parallel spins lie 25 meV per spin above this order, with the structure held.", "In the model this order is stable against every small turn, so no spiral, canting or other order lies lower.", "In a classical Monte Carlo (UppASD) it orders at 11 K, against 95 K in mean field. Its couplings of over a twentieth of the strongest join the spins only into chains. The Monte Carlo's figure then rests on what little holds the order together, and on the shape of the sample that was simulated, so it isn't given as a value. Whether and where the real crystal orders would also depend on quantum fluctuations and on the anisotropy, which is left out.", "The magnons are from linear spin-wave theory without anisotropy. The long waves' speed in the slowest direction couldn't be settled.", "The remaining notes are on the crystal's structure and ground state.", "Without a U, the gap in r²SCAN of a compound with moments on an open d shell can be several times too narrow."]}, "run_times": {"this_property": ["r²SCAN single point, 18 runs (spin-polarised): from 9 s (20 atoms, 64 k-points) to 26 s (40 atoms, 36 k-points) on 16 vCPUs (AMD EPYC), summing to 4.5 min.", "UppASD, classical Heisenberg Monte Carlo temperature scan with the model's ground state and spin waves (2 spins and 8 couplings per cell, supercells of some thousands of spins): 19 s on 16 vCPUs (AMD EPYC).", "Together these used 77 vCPU-minutes."]}}